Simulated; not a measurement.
{"property": "capture of carriers at a defect's level", "host": "silicon", "formula": "Si", "space_group": "Fd-3m", "defect": "Bi on a site of Si next to an interstitial N", "symbol": "Bi_Si–N_i", "level": "(+2/+1)", "series": ["Capture at the levels of Bi_Si–N_i in silicon", "Capture at the (+2/+1) level of Bi_Si in silicon, alone and with a neighbouring defect", "Capture at the (+2/+1) level of N_i in silicon, alone and with a neighbouring defect"], "method": "Every value is calculated by DFT, and not measured, in our plane-wave PAW DFT code. Each is under its method's name: the screened hybrid HSE06; DD-r²SCAN, which is r²SCAN with a share of 1/ε∞ = 0.089 of unscreened exact exchange; the middle-range hybrid HISS; or plain r²SCAN, whose gap is too narrow. The cell has 216 sites, on r²SCAN's lattice, with a shifted 2×2×2 k-mesh and smooth cutoffs centred on 480 eV (HSE06 and HISS) and 510 eV (DD-r²SCAN and r²SCAN). Each charge's start came from a search of many sites, shapes and spins in r²SCAN and HSE06, on an earlier build. HSE06 relaxed those starts. To find two states that a downhill path joins, one charge's structure is then given the other charge and relaxed. Each method relaxed both states at those spins, and followed each along the line through the minima, with closed shells kept unpolarised. Lower electronic states were searched for at both minima's structures, and not at the other points. The points take a looser SCF tolerance than the default, which moved a test's energy by under 0.2 meV. Where the carrier leaves its orbital on the defect, the difference of the two curves is extended as a straight line. Levels have Kumagai and Oba's correction (Phys. Rev. B 89, 195205), and count from that method's own band edges. Cross-sections follow Alkauskas, Yan and Van de Walle (Phys. Rev. B 90, 075202), on each method's anharmonic curves. All take HSE06's electron–phonon coupling with the bands within 26 meV of the edge, uncorrected for the cell's charge, and a point charge's Sommerfeld factor at HSE06's harmonic mean mass. That analysis is by our own code. There is no spin–orbit coupling, dispersion term, vibrational entropy or narrowing of the gap by vibrations.", "lab_check": {"result": "This kind missed most of the marks that were set before it was compared with measurements. Only its levels passed. The figures are HSE06's, mostly for Si, Ge and GaN, and no gate oxide or silicon nitride was checked.", "levels": "Passed in HSE06 and DD-r²SCAN, and missed in the other two. 55 of 57 were found, and missed by 0.13 eV on average (10% of the gap), and by up to 0.67. DD-r²SCAN's missed by 0.13, HISS's by 0.18 and r²SCAN's by 0.28. Differences within a host missed by 0.14 eV, which is 90% of their mean size, though those over 0.2 eV had the right sign in 93% of pairs. The only three in oxides (Ga₂O₃ and ZnO) were all about 0.4 eV too shallow (34 to 71% of their depth). HSE06's gaps of GaN and AlN are 8% too narrow, and the other hybrids' 5 to 16% too wide. Oxides' gaps may be further off.", "relaxation_energies": "Missed. 20 were too large by 0.17 eV on average (53% of the measured mean), as an offset and not a factor, and the other hybrids' were larger still. In GaN about 0.07 eV of that comes from how the measured ones are defined. Changes within a host were good to 28%, and those over 0.1 eV had the right sign in 96% of pairs. Ten phonon energies were 37% too low, largely as they leave out the ions beyond the cell.", "light": "Missed. All 16 energies were too low, by 0.45 eV on average (17%; DD-r²SCAN's missed by 12% and HISS's by 11%) and by up to 1.3 in ZnO, though changes over 0.2 eV within a host all had the right sign. Ten widths in GaN were within 11% on average, but their order was unreliable.", "cross_sections": "Missed badly. 30 of 44 got a value. The 16 that release under three times their relaxation energy were off by a median factor of 10, and by up to 10⁵. The other 14 were off by a median factor of about 6,000, and by up to 10¹⁰ or more, nearly all too low, as were all 7 at attractive centres.", "barriers": "Missed. The cross-sections' own had a value for only 11, which missed by 0.02 eV on average, or as much as their size. Of the 16 classical barriers on the curves, 8 were under 0.1 eV, and the rest were 0.12 to 2.3 eV. So a high barrier or a small cross-section here doesn't show that the real capture is slow."}, "known_error": "A random sample, of 69 levels of 25 defects, was repeated in HSE06 in a cell about twice as large, at one k-point. In gaps over 2 eV the levels moved by 0.3% of the gap on average, the relaxation energies by 1.5% of their mean and the barriers by 5% of theirs. In narrower gaps those were 1.3%, 7% and 27%, the last mostly in a few cases. Cross-sections typically moved under twofold, but at worst by over 10⁵ (in Ge). By the later, fuller set of those repeats, about one in nine distances between the minima, and one in seven Huang–Rhys factors, moved by 10% or more. Searching 26 crossings in all coordinates changed their barriers by about 20% of their mean, and lowered 5 by over 0.1 eV. In a small cell, VASP's HSE06 repeated 172 sums of the two relaxation energies to 0.3% of their mean in the wider gaps, and to 0.5% in the narrower. In one more it ended in another electronic state, and was 55% higher. A barrier that rests on an extended curve is rough. Searching 61 defects again, with three times the random moves, found a lower state at 7 of their 183 stable charges (4%).", "definitions": "Q is the mass-weighted distance along the straight line from the higher charge's minimum (x = 0) to the lower's (x = 1). A charge's relaxation energy is its energy at the other's structure above its own minimum. Its phonon energy is from the cell's curvature along Q about that minimum, and its Huang–Rhys factor counts the phonons in its relaxation. A barrier on the curves is the least classical energy at which the two states meet, with the carrier at its band's edge. Tunnelling or a crossing off the line can make a real activation energy far lower, and a repulsive centre's field adds to it. Marcus's is (released − λ)²/4λ, for the mean relaxation energy λ, where the two are within twofold. A capture is inverted if it releases more than the final charge's relaxation energy. Light's energies are vertical ones, between the level and that band's edge. They're given where they lie in the gap and both charges keep the carrier on the defect, and don't show that it glows. A width is at half height, for a Gaussian. It takes one vibration along the line for all those in the cell, and so is narrower than they would give wherever soft and stiff ones both take part. A cross-section is for direct capture by many phonons alone, into one final structure, and is the coefficient over √(3kT/m), with the density-of-states mass. It leaves out capture through excited or hydrogen-like states, other vibrations, Auger capture and light, so a real one can be far larger. The carrier is taken to be in its band, though many oxides trap holes by themselves. A host's atom between the sites, with an empty site beside it, has sometimes just swung aside by about 1 Å, with its bonds whole. A small v is a vacancy.", "notes_with_values_in_HSE06_unless_they_name_another_method": ["Some of these results are doubtful; see the notes after them."], "band_gap_eV": {"HSE06": 1.14, "DD-r²SCAN": 1.15, "HISS": 1.42, "r²SCAN": 0.77}, "level_above_valence_band_eV": {"HSE06": 0.16, "DD-r²SCAN": 0.08, "HISS": 0.31, "r²SCAN": -0.09}, "distance_between_the_minima_u½Å": {"HSE06": 1.98, "DD-r²SCAN": 2.08, "HISS": 1.72, "r²SCAN": 2.13}, "longest_move_of_an_atom_Å": {"HSE06": 0.2, "DD-r²SCAN": 0.17, "HISS": 0.21, "r²SCAN": 0.14}, "states": [{"charge": 2, "net_spin_μB": 0, "structure_in_HSE06": "One N lies between the sites, with 3 Si at 1.70 to 1.78 Å. One Bi lies on a 4-fold site of Si, with 4 Si at 2.63 to 2.77 Å. Those two atoms are 3.83 Å apart.", "relaxation_energy_eV": {"HSE06": 0.18, "DD-r²SCAN": 0.18, "HISS": 0.19, "r²SCAN": 0.15}, "phonon_energy_meV": {"HSE06": 20, "DD-r²SCAN": 19, "HISS": 23, "r²SCAN": 17}, "Huang_Rhys_factor": {"HSE06": 9.3, "DD-r²SCAN": 9.7, "HISS": 8.1, "r²SCAN": 8.7}}, {"charge": 1, "net_spin_μB": 1, "structure_in_HSE06": "One N lies between the sites, with 3 Si at 1.73 to 1.75 Å. One Bi lies on a 4-fold site of Si, with 5 Si at 2.64 to 3.38 Å. Those two atoms are 3.93 Å apart. Of the host's other atoms, these have drawn apart: Si–Si from 2.36 to 3.07 Å.", "relaxation_energy_eV": {"HSE06": 0.12, "DD-r²SCAN": 0.12, "HISS": 0.13, "r²SCAN": 0.11}, "phonon_energy_meV": {"HSE06": 20, "DD-r²SCAN": 19, "HISS": 23, "r²SCAN": 16}, "Huang_Rhys_factor": {"HSE06": 6.1, "DD-r²SCAN": 6.6, "HISS": 5.4, "r²SCAN": 6.6}}], "electron_capture": {"reaction": "Bi_Si–N_i(+2) + e⁻ → Bi_Si–N_i(+1)", "centre": "attractive", "energy_released_eV": {"HSE06": 0.98, "DD-r²SCAN": 1.07, "HISS": 1.11, "r²SCAN": 0.87}, "barrier_on_the_curves_eV": {"HSE06": "not found, as the level stops moving", "DD-r²SCAN": "not found, as the level stops moving", "HISS": "not found, as the level stops moving", "r²SCAN": "not found, as the level stops moving"}, "Marcus's_barrier_eV": {"HSE06": 1.13, "DD-r²SCAN": 1.37, "HISS": 1.46, "r²SCAN": 1.06}, "emitted_light_eV": {"HSE06": 0.86, "DD-r²SCAN": 0.94, "HISS": 0.98, "r²SCAN": 0.76}, "its_width_at_0_K_eV": {"HSE06": 0.07, "DD-r²SCAN": 0.07, "HISS": 0.08, "r²SCAN": 0.07}, "absorbed_light_that_frees_the_carrier_eV": {"HISS": 1.29}, "no_cross_section": "The curves give none."}, "hole_capture": {"reaction": "Bi_Si–N_i(+1) + h⁺ → Bi_Si–N_i(+2)", "centre": "repulsive", "energy_released_eV": {"HSE06": 0.16, "DD-r²SCAN": 0.08, "HISS": 0.31, "r²SCAN": -0.09}, "barrier_on_the_curves_eV": {"HSE06": 0.0, "DD-r²SCAN": 0.01, "HISS": 0.02, "r²SCAN": 0.09}, "Marcus's_barrier_eV": {"HSE06": 0.0, "DD-r²SCAN": 0.01, "HISS": 0.04, "r²SCAN": 0.1}, "emitted_light_eV": {"HISS": 0.13}, "absorbed_light_that_frees_the_carrier_eV": {"HSE06": 0.28, "DD-r²SCAN": 0.2, "HISS": 0.44}, "direct_multiphonon_cross_section_at_300_K_cm²": {"HSE06": 1.7e-16, "DD-r²SCAN": 7.3e-17, "HISS": 1e-16}, "its_range_among_the_hybrids_in_decades": 0.4, "in_HSE06": {"coupling_eV_per_u½Å": 0.011, "coupling_taken_at": "Bi_Si–N_i(+2)", "Sommerfeld_factor_at_300_K": 0.042, "coefficient_at_300_K_cm³_per_s": 2.7e-09, "cross_section_cm²": {"150 K": 1e-16, "450 K": 2e-16}, "its_activation_energy_near_300_K_eV": 0.01}}, "agreement_between_methods": {"the_level_lies": {"in the gap's lower half": "HSE06, DD-r²SCAN and HISS", "outside the gap": "r²SCAN"}, "the_electron's_capture_is": {"inverted": "HSE06, DD-r²SCAN, HISS and r²SCAN"}, "the_hole's_capture_is": {"not inverted": "HSE06, DD-r²SCAN and r²SCAN", "inverted": "HISS"}, "range_of_λ_among_the_hybrids_as_percent_of_its_mean": 3}, "atoms_in_HSE06": {"orbital_that_takes_the_carrier": "By Löwdin's projections at x = 0.5 and one k-point, which can make like atoms differ, it has 41% on Si1 (mostly p), 13% on Si6 (mostly p) and 6% on Bi1 (mostly s), and 9% on the half of the atoms that is furthest from the defect.", "bonds_and_near_distances_that_change_most_Å_from_+2_to_+1": ["Si1–Si2 2.784 → 2.576", "Si3–N1 1.784 → 1.754", "Si1–N1 1.697 → 1.726", "Si7–Si3 2.441 → 2.414", "Si8–Si6 2.370 → 2.344", "Si8–Si9 2.376 → 2.358"], "columns": "atom | place at x = 0, in Å from the defect's middle | move to x = 1, in Å | moments at x = 0 and 1, in μB", "nearest_atoms": ["Bi1 | 1.30 -1.30 0.53 | 0.03 -0.03 -0.07 | 0.00 0.09", "N1 | -1.30 1.30 -0.53 | -0.06 0.06 -0.01 | 0.00 0.04", "Si1 | -1.15 1.16 1.15 | 0.14 -0.14 -0.04 | 0.00 0.29", "Si2 | -0.18 0.18 -1.27 | -0.04 0.04 0.06 | 0.00 0.03", "Si3 | -2.50 2.50 -1.08 | -0.04 0.04 0.00 | 0.00 0.02", "Si4 | -0.02 -2.99 2.06 | 0.01 0.03 -0.01 | 0.00 0.00", "Si5 | 2.99 0.02 2.06 | -0.03 -0.01 -0.01 | 0.00 0.00", "Si6 | 2.92 -2.92 -0.93 | 0.06 -0.06 0.01 | 0.00 0.14", "Si7 | -3.80 3.80 0.52 | -0.02 0.02 -0.01 | 0.00 0.00", "Si8 | 4.22 -4.22 0.56 | 0.04 -0.04 0.00 | 0.00 0.03", "Si9 | 5.59 -5.59 -0.81 | 0.02 -0.02 0.00 | 0.00 0.02"]}, "curves_in_HSE06": {"columns": "x | Q in u½Å | the cell's energy in eV above its own minimum, of Bi_Si–N_i(+2) | of Bi_Si–N_i(+1). Brackets mark a point that the curve leaves out, as one charge's electrons are changing their state there or before it, and a dash one that wasn't obtained.", "points": ["-3.48 | -6.90 | 2.586 | –", "-2.61 | -5.18 | 1.414 | –", "-1.78 | -3.52 | 0.622 | (0.633)", "-0.88 | -1.74 | 0.145 | 0.292", "0.00 | 0.00 | 0.000 | 0.121", "0.25 | 0.49 | 0.011 | 0.077", "0.50 | 0.99 | 0.045 | 0.038", "0.75 | 1.48 | 0.102 | 0.011", "1.00 | 1.98 | 0.182 | 0.000", "1.94 | 3.83 | (0.699) | 0.199", "2.58 | 5.10 | (1.258) | 0.630", "3.27 | 6.48 | (2.058) | 1.412", "4.00 | 7.92 | – | 2.579"]}, "host_crystal": {"primitive_cell_Å": ["0.0000 2.7221 -2.7221", "-2.7221 -2.7221 0.0000", "0.0000 2.7221 2.7221"], "supercell_matrix": [[-3, -6, -3], [-3, 0, 3], [-3, 0, -3]], "nearest_image_Å": 16.3, "means_over_directions_in_HSE06": {"optical_permittivity": 11.22, "static_permittivity": 11.2}, "masses_of_one_band_and_valley_in_HSE06": {"electron": {"density_of_states": 0.32, "harmonic_mean": 0.26}, "hole": {"density_of_states": 0.57, "harmonic_mean": 0.22}}}, "notes_on_the_results": {"notes_with_values_in_HSE06_unless_they_name_another_method": ["In HSE06, DD-r²SCAN, HISS and r²SCAN the level stops moving along the line before it reaches the conduction band. An excited state, which an extended curve may follow, or other motions could still take it there, so this doesn't show that electrons are captured slowly.", "In r²SCAN the level lies outside the gap, so one of the two charges would give up its carrier to a band."]}, "run_times": ["HSE06 relaxation and search for lower electronic states in our DFT code, 3 runs (217 atoms): 45 to 64 s each on one H100.", "HSE06 in our DFT code: both charges' relaxations, the points of both curves, and the searches for lower electronic states (217 atoms): 547 s on one H100.", "HSE06 relaxation of the perfect supercell, and band edges in the primitive cell, in our DFT code (216 atoms): 28 s on one H200.", "HSE06 electron–phonon couplings with the band edges in our DFT code (217 atoms): 554 s on one H100.", "DD-r²SCAN in our DFT code: both charges' relaxations, the points of both curves, and the searches for lower electronic states (217 atoms): 772 s on one H100.", "DD-r²SCAN relaxation of the perfect supercell, and band edges in the primitive cell, in our DFT code (216 atoms): 21 s on one H200.", "HISS in our DFT code: both charges' relaxations, the points of both curves, and the searches for lower electronic states (217 atoms): 530 s on one H100.", "HISS relaxation of the perfect supercell, and band edges in the primitive cell, in our DFT code (216 atoms): 29 s on one H200.", "r²SCAN in our DFT code: both charges' relaxations, the points of both curves, and the searches for lower electronic states (217 atoms): 2,879 s on 32 vCPUs (AMD EPYC).", "r²SCAN relaxation of the perfect supercell, and band edges in the primitive cell, in our DFT code (216 atoms): 48 s on 32 vCPUs (AMD EPYC)."]}